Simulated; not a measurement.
{"formula": "Yb2Fe3O7", "space_group": "Cmc2_1", "property": "magnetic moments under pressure", "method": {"name": "r²SCAN+U (U = 2.5 eV on Fe), from cells of slightly less and more volume with the shape and atoms relaxed, at 0 K", "program": "dft", "known_error": "In our tests of r²SCAN on three strongly magnetic metals, the net moment's fall with pressure was within 12% of the measured one in two of them, but three times too small in YFe₂, and in 29 crystals whose d ln m/d ln V was 1 or more, another meta-GGA found no magnetic order in half, and typically differed by a factor of two in the rest."}, "notes": ["The values leave out spin–orbit coupling.", "The remaining notes are on the crystal's structure and ground state.", "The crystal's structure is within 0.1 Å of space group P6_3/mmc.", "r²SCAN binds trivalent Yb too weakly, by about 0.6 eV for each Yb atom beyond its usual error, and divalent YbCl₂ by 0.4, in our tests against measurement. It also puts Yb's filled 4f levels too high, which narrows the gap of a compound of divalent Yb or closes it.", "r²SCAN+U can choose the wrong magnetic order, or give one to a crystal that really has none.", "With a U, an order of the d orbitals can distort a crystal far more than it really does."], "caution": "Some of these results are doubtful; see the notes after them.", "values": {"log_moment_slope_with_log_volume": null, "hydrostatic_bulk_modulus_GPa": null}, "structure": {"cell": {"a": 3.471, "b": 6.019, "c": 28.428}, "sites": [["Yb", "4a", 0, 0.1663, 0], ["Yb", "4a", 0, 0.1662, 0.2048], ["Fe", "4a", 0, 0.1649, 0.3945], ["Fe", "4a", 0, 0.1686, 0.8103], ["Fe", "4a", 0, 0.4996, 0.1024], ["O", "4a", 0, 0.1628, 0.3194], ["O", "4a", 0, 0.1664, 0.1025], ["O", "4a", 0, 0.1671, 0.4616], ["O", "4a", 0, 0.167, 0.7433], ["O", "4a", 0, 0.1702, 0.8851], ["O", "4a", 0, 0.4994, 0.171], ["O", "4a", 0, 0.4996, 0.0339]], "relaxed_in": "r²SCAN+U (U = 2.5 eV on Fe)", "starting_structure": "a calculated one from the Materials Project"}, "ground_state": {"method": "r²SCAN+U", "program": "dft", "energy_above_hull_meV_per_atom": 36, "magnetic_order": "ferrimagnetic", "kind_of_order_is_decided_in_this_method": false}, "notes_on_the_results": {"notes": ["Under pressure the energy jumps in a strained cell, as it does where the electrons end in another state, so no slope is given.", "Its elastic constants didn't settle whether the structure is mechanically stable, and these results are for it with its symmetry kept.", "The remaining notes are on the crystal's structure and ground state.", "The crystal's relaxation began in space group P6_3/mmc with 24 atoms in the primitive cell, and didn't keep that symmetry.", "One compound that might be among its lowest competing phases, Yb₄Fe₉O₁₇ (structure by analogy, space group C2, with 30 atoms in its primitive cell), went uncalculated, so the energy above the hull may be too low.", "Another structure of this formula, one from the Materials Project in space group Pmma, lies 18 meV per atom below the crystal.", "The lowest calculated mixture of competing phases rests on the fitted energy of Fe, with which that metal's compounds are usually off by 0.1 eV for each of its atoms, and seldom by over 0.3. Alloys and other metal-rich compounds of Fe are left out in r²SCAN+U, and one of them might lower the mixture.", "The magnetic order is undecided, since a search that included doubled cells couldn't be completed, and an order in one may lie lower. Within the cell too, the lowest states are too close to rank with confidence.", "The crystal comes out as a metal with its U, which suits insulators: a U favours moments, and an order of charges or orbitals that would open a gap can be missed."]}, "run_times": {"this_property": ["r²SCAN+U relaxation in a fixed cell, with its SCF unconverged, 2 runs (24 atoms, 392 k-points, spin-polarised): 18 to 19 min each on 16 vCPUs (AMD EPYC).", "r²SCAN+U relaxation in a fixed cell, 2 runs (24 atoms, 392 k-points, spin-polarised): 67 min (4 steps) and 2.0 h (7 steps) on 32 vCPUs (AMD EPYC).", "Together these used 109 vCPU-hours."]}}